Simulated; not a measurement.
{"formula": "Sr3MoN4", "space_group": "C2/c", "property": "band gap under pressure", "method": {"name": "r²SCAN, from cells of slightly less and more volume with the shape and atoms relaxed, at 0 K", "program": "dft", "known_error": "In our tests of r²SCAN on nine mostly stiff crystals without moments, the gap's dE/d ln V was on average 1.0 eV from the measured one and its dE/dP 7 meV per GPa, though a soft crystal's error per GPa can be many times that."}, "notes": ["The remaining notes are on the crystal's structure and ground state.", "The gap in r²SCAN is typically 20 to 30% too narrow, by our tests."], "caution": "Some of these results are doubtful; see the notes after them.", "values": {"gap_slope_with_pressure_meV_per_GPa": null, "gap_slope_with_log_volume_eV": null, "least_direct_gap_slope_with_log_volume_eV": -1.42, "hydrostatic_bulk_modulus_GPa": 73.9}, "structure": {"cell": {"a": 17.855, "b": 10.307, "c": 9.899, "beta": 98}, "sites": [["Sr", "4e", 0, 0.0136, 0.25], ["Sr", "8f", 0.0219, 0.3392, 0.588], ["Sr", "8f", 0.1537, 0.2344, 0.0998], ["Sr", "8f", 0.1773, 0.1279, 0.4542], ["Sr", "8f", 0.1859, 0.4651, 0.7983], ["Mo", "4e", 0, 0.3346, 0.25], ["Mo", "8f", 0.1758, 0.1479, 0.7882], ["N", "8f", 0.0505, 0.2224, 0.3776], ["N", "8f", 0.065, 0.4335, 0.1568], ["N", "8f", 0.0978, 0.2536, 0.8359], ["N", "8f", 0.1396, 0.0023, 0.6921], ["N", "8f", 0.2348, 0.2468, 0.684], ["N", "8f", 0.2396, 0.0947, 0.9432]], "relaxed_in": "r²SCAN", "starting_structure": "a measured one from the Crystallography Open Database"}, "ground_state": {"method": "r²SCAN", "program": "dft", "energy_above_hull_meV_per_atom": 0, "band_gap_eV": 2.35, "magnetic_order": "none"}, "notes_on_the_results": {"notes": ["With 2% less and more volume (steps of 0.02 in ln V), and the shape and atoms relaxed, the pressure changes by +1.55 and −1.41 GPa, which is a bulk modulus of 73.9 GPa. Each 1% of volume changes a by 0.34%, b by 0.31% and c by 0.33%, and the angles too.", "The r²SCAN gap changes by +27 meV when squeezed and by −36 meV when stretched. Those make no single slope, as the top of the valence bands moves to another k-point when stretched. The squeezed side alone gives a dE/d ln V of −1.36 eV and the stretched side −1.78, and neither counts as a result.", "The least direct gap changes by +27 meV when squeezed and by −30 meV when stretched, so its dE/d ln V is −1.42 eV and its dE/dP is 19.2 meV per GPa."]}, "run_times": {"this_property": ["r²SCAN relaxation in a fixed cell, 7 runs (48 atoms, 48 k-points): from 25 s (1 step) to 63 s (5 steps) on 16 vCPUs (AMD EPYC), summing to 6.2 min.", "r²SCAN single point with band energies, 3 runs (48 atoms, 18 k-points): from 23 s (bands at 31 k-points) to 34 s (bands at 32 k-points) on 16 vCPUs (AMD EPYC), summing to 83 s.", "Together these used 2.0 vCPU-hours."]}}